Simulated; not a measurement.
{"formula": "La2Ni3Zn5", "space_group": "P-4m2", "property": "electric field gradients and quadrupole couplings", "method": {"name": "r²SCAN", "program": "our DFT code", "known_error": "In our tests on 74 crystals, 83 quadrupole couplings of various elements lay typically 10% from the measured ones, and within 25% four times in five, though small ones can be far off."}, "notes": ["The gradients are for atoms at rest. Vzz is the tensor's principal value of largest size. A coupling is the size of eQVzz/h, for the isotope's tabulated quadrupole moment Q (Stone, IAEA, INDC(NDS)-0833, 2021). A site's number counts its element's sites in the structure's order."], "caution": "Some of these results are doubtful; see the notes after them.", "structure": {"cell": {"a": 3.993, "c": 11.036}, "sites": [["La", "2g", 0, 0.5, 0.2245], ["Ni", "1a", 0, 0, 0], ["Ni", "2g", 0, 0.5, 0.8713], ["Zn", "1b", 0.5, 0.5, 0], ["Zn", "1c", 0.5, 0.5, 0.5], ["Zn", "1d", 0, 0, 0.5], ["Zn", "2g", 0, 0.5, 0.6467]], "relaxed_in": "r²SCAN", "starting_structure": "a calculated one from the Alexandria database"}, "values": {"sites": {"La": {"Vzz_1e21_V_per_m2": -2.02, "asymmetry": 0.21, "Vzz_axis": "at right angles to c", "isotope": "139La", "quadrupole_coupling_size_MHz": 10.0, "highest_NQR_line_MHz": 2.14}, "Ni1": {"Vzz_1e21_V_per_m2": -0.98, "asymmetry": 0.0, "isotope": "61Ni", "quadrupole_coupling_size_MHz": 3.83, "highest_NQR_line_MHz": 1.92}, "Ni2": {"Vzz_1e21_V_per_m2": -4.21, "asymmetry": 0.68, "isotope": "61Ni", "quadrupole_coupling_size_MHz": 16.5, "highest_NQR_line_MHz": 8.84}, "Zn1": {"Vzz_1e21_V_per_m2": 1.44, "asymmetry": 0.0, "isotope": "67Zn", "quadrupole_coupling_size_MHz": 4.24, "highest_NQR_line_MHz": 1.27}, "Zn2": {"Vzz_1e21_V_per_m2": -3.36, "asymmetry": 0.0, "isotope": "67Zn", "quadrupole_coupling_size_MHz": 9.91, "highest_NQR_line_MHz": 2.97}, "Zn3": {"Vzz_1e21_V_per_m2": -3.66, "asymmetry": 0.0, "isotope": "67Zn", "quadrupole_coupling_size_MHz": 10.8, "highest_NQR_line_MHz": 3.24}, "Zn4": {"Vzz_1e21_V_per_m2": -4.46, "asymmetry": 0.05, "isotope": "67Zn", "quadrupole_coupling_size_MHz": 13.2, "highest_NQR_line_MHz": 3.94}}}, "ground_state": {"method": "r²SCAN", "program": "our DFT code", "energy_above_hull_meV_per_atom": 99, "magnetic_order": "none"}, "notes_on_the_results": {"notes": ["The gradient at Ni1 and Ni2 is less sure than the known error says. In our repeats of gradients over 0.3 × 10²¹ V/m² that passed our other checks, our DFT code's and VASP's sizes differed by over a quarter at 17 of 48 sites of Ni and 12 of 44 of Ir, against 4% of all others.", "At Ni1, Ni2, Zn1, Zn2, Zn3 and Zn4, a coarser mesh of k-points may change the gradient by up to a quarter, or by 0.04 × 10²¹ V/m² where it is small."]}, "run_times": {"this_property": ["Our DFT code, r²SCAN single point with electric field gradients (10 atoms, 2,250 k-points): 36 s on 16 vCPUs (AMD EPYC).", "Our DFT code, r²SCAN single point with electric field gradients (10 atoms, 968 k-points): 75 s on 4 vCPUs (AMD EPYC).", "Together these used 15 vCPU-minutes."]}}